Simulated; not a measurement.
{"material": "amorphous Si₇₃Al₂₇ oxynitride with 43% N", "family": "silicate glasses and oxynitrides", "design": {"base": "Si", "second": "Al", "second_percent": 27, "third": null, "third_percent": 0, "fourth": null, "fourth_percent": 0, "nitrogen": 43}, "nominal_atomic_percent": {"Al": 10.65, "N": 26.04, "O": 34.51, "Si": 28.8}, "method": "One cell of this glass, which learned potentials quenched from the melt and DFT then relaxed. One cell's values scatter about the glass's. Springs kept the hot anions from pairing. So fast a quench leaves more disorder than a real glass has, and the composition may really crystallise or unmix. VASP then calculated the cells in r²SCAN+rVV10 at one k-point, without spin. A cell counts as relaxed if no force is over 0.15 eV/Å. A learned potential proposes how the ions follow a strain or a field, and directions in which it slides are pinned. That can leave one cell's modulus a fifth too high. The moduli are Voigt's averages, an upper bound. Neighbours are counted within 1.32 times the cation's usual distance to its three nearest anions, and their means are over the cations. The mean bond length averages each kind of bond's median. The formation energy is from the elements' crystals and molecules, whose runs had their own cutoff and k-meshes, with no correction. The electrons' responses are plain r²SCAN's. The spectrum is of independent electrons on a finer mesh, with the empty bands raised by HSE06's shift. Tauc's line is fitted where α is 30,000 to 200,000 per cm, and no gap is given where it ends well below the cells' lowest transitions. The index is at 633 nm, from ε∞ in a finite field, with that spectrum's dispersion.", "check_against_measurements": {"summary": "Against measurements on dense films and bulk glasses of oxides and oxynitrides, this method's mean error, and its root-mean-square error in a change, were: density 1% low and 5% (45 cases); Young's modulus 18% low and 21% (29 cases); index 1% high and 3% (34 cases); dielectric constant κ 3% low and 37% (76 cases); Tauc gap 13% low and 23% (31 cases, and 1 with no value). Over amorphous materials of all sorts, they were 1% high and 2% for 50 bond lengths, and 1% high and 13% for 53 coordination numbers. No formation energy or thermal conductivity was compared.", "properties": {"density": {"bar": "met", "least_change_taken_as_resolved": "12%"}, "Young's modulus": {"bar": "missed, with an error in a change of 21% (23% among films), against a bar of 11% and 64% for predicting no change", "least_change_taken_as_resolved": "26%"}, "refractive index": {"bar": "missed, with an error in a change of 4.1% among films, against a bar of 3.5% and 19% for predicting no change", "least_change_taken_as_resolved": "7%"}, "dielectric constant κ": {"bar": "missed, with an error in a change of 37% (45% among films), against a bar of 15% and 90% for predicting no change", "least_change_taken_as_resolved": "57%"}, "Tauc gap": {"bar": "missed, with an error in a change of 23%, against a bar of 9% and 39% for predicting no change", "least_change_taken_as_resolved": "26%"}, "mean bond length": {"bar": "missed, with an error in a change of 2.7% among films, against a bar of 2% and 22% for predicting no change", "least_change_taken_as_resolved": "4%"}, "mean coordination number": {"bar": "missed, with an error in a change of 13% (15% among films), against a bar of 10% and 69% for predicting no change", "least_change_taken_as_resolved": "17%"}}}, "atoms_in_the_cell": {"Al": 11, "N": 27, "O": 36, "Si": 30}, "density_g_per_cm3": 2.866, "youngs_modulus_gpa": 161.514, "mean_coordination": 4.0, "mean_bond_length_angstrom": 1.72, "formation_energy_ev_per_atom": -2.105, "bulk_modulus_gpa": 109.708, "shear_modulus_gpa": 64.367, "failures": [], "structure_from_the_learned_potential": {"cubic_cell_side_angstrom": 10.681, "positions_angstrom": {"Al": [[7.548, 9.811, 0.306], [4.816, 9.373, 1.269], [6.432, 2.462, 4.897], [8.885, 1.157, 6.448], [3.413, 7.05, 0.677], [0.66, 0.096, 2.448], [1.421, 2.082, 6.797], [3.032, 4.888, 5.806], [4.55, 9.735, 4.941], [4.806, 6.606, 4.731], [6.1, 1.595, 8.016]], "N": [[7.185, 4.86, 7.478], [0.475, 5.08, 4.506], [0.367, 7.108, 8.413], [3.117, 7.466, 8.272], [6.114, 4.301, 4.825], [4.872, 1.283, 9.321], [6.563, 8.8, 1.455], [3.316, 5.73, 4.232], [0.885, 1.876, 1.755], [6.332, 6.841, 3.722], [9.566, 9.283, 7.933], [6.506, 2.078, 3.047], [4.644, 0.532, 1.486], [2.559, 3.097, 0.261], [9.197, 0.136, 9.899], [4.585, 5.587, 6.6], [1.951, 0.882, 5.479], [4.714, 1.043, 4.712], [5.772, 3.075, 0.637], [9.524, 0.416, 2.402], [2.487, 2.375, 8.31], [1.656, 5.6, 6.706], [3.344, 2.425, 3.099], [7.462, 0.543, 7.519], [2.848, 9.319, 4.355], [1.657, 4.731, 2.156], [8.661, 2.618, 0.892]], "O": [[2.737, 3.151, 5.724], [8.559, 5.338, 4.322], [1.431, 7.286, 3.194], [4.697, 8.094, 6.001], [8.45, 2.831, 8.749], [9.674, 3.207, 3.255], [4.48, 4.12, 9.234], [10.377, 5.521, 10.471], [5.904, 7.13, 8.286], [0.225, 9.942, 4.105], [3.768, 8.686, 10.471], [1.244, 9.318, 9.453], [6.64, 5.329, 10.111], [7.226, 4.59, 2.287], [2.084, 5.063, 9.227], [8.493, 6.628, 8.932], [6.944, 0.777, 0.138], [3.797, 8.077, 2.15], [4.382, 5.64, 0.676], [8.087, 2.734, 6.05], [7.183, 9.168, 9.393], [10.435, 1.701, 6.979], [2.292, 0.634, 10.278], [1.689, 6.865, 0.613], [10.036, 5.787, 2.173], [8.614, 0.254, 5.021], [5.607, 2.787, 6.793], [3.276, 10.212, 8.192], [1.049, 9.045, 6.459], [9.861, 4.532, 6.973], [10.016, 7.067, 6.023], [5.842, 9.411, 3.9], [0.05, 2.269, 9.907], [9.799, 8.26, 10.486], [1.711, 9.584, 1.878], [8.407, 8.782, 3.48]], "Si": [[9.758, 2.081, 2.094], [5.303, 4.564, 10.591], [1.526, 9.955, 5.212], [2.801, 8.945, 9.123], [9.118, 1.95, 10.015], [3.252, 0.988, 8.97], [1.829, 6.291, 8.203], [10.321, 9.503, 9.518], [9.83, 4.834, 3.475], [6.825, 8.396, 3.097], [5.465, 1.408, 0.229], [0.635, 5.731, 1.123], [2.282, 3.17, 1.961], [9.91, 6.824, 9.641], [7.025, 5.294, 3.757], [10.528, 8.147, 7.115], [5.864, 4.446, 6.497], [4.89, 1.445, 2.929], [4.569, 7.135, 7.377], [2.913, 3.691, 9.365], [1.799, 5.735, 3.59], [8.13, 10.063, 8.486], [3.151, 1.866, 4.749], [9.187, 10.16, 3.781], [2.401, 8.554, 2.919], [7.107, 3.057, 1.734], [7.034, 6.035, 8.722], [0.085, 5.585, 6.08], [1.377, 1.886, 0.047], [8.493, 3.755, 7.321]]}}, "structure_relaxed_by_dft": {"cubic_cell_side_angstrom": 10.665, "positions_angstrom": {"Al": [[7.538, 9.79, 0.281], [4.821, 9.354, 1.268], [6.417, 2.468, 4.899], [8.866, 1.159, 6.428], [3.405, 7.048, 0.672], [0.667, 0.1, 2.449], [1.413, 2.089, 6.779], [3.017, 4.885, 5.79], [4.556, 9.72, 4.933], [4.8, 6.596, 4.728], [6.081, 1.584, 7.989]], "N": [[7.162, 4.843, 7.478], [0.476, 5.073, 4.499], [0.366, 7.102, 8.41], [3.112, 7.464, 8.257], [6.1, 4.308, 4.819], [4.865, 1.284, 9.303], [6.569, 8.781, 1.438], [3.311, 5.724, 4.221], [0.889, 1.883, 1.761], [6.318, 6.836, 3.716], [9.541, 9.26, 7.92], [6.512, 2.078, 3.059], [4.654, 0.527, 1.488], [2.561, 3.09, 0.252], [9.16, 0.11, 9.895], [4.57, 5.592, 6.587], [1.936, 0.881, 5.464], [4.703, 1.035, 4.706], [5.763, 3.075, 0.644], [9.518, 0.422, 2.411], [2.479, 2.373, 8.292], [1.65, 5.594, 6.698], [3.35, 2.426, 3.09], [7.439, 0.533, 7.48], [2.853, 9.3, 4.35], [1.646, 4.727, 2.148], [8.652, 2.618, 0.898]], "O": [[2.725, 3.148, 5.709], [8.543, 5.338, 4.331], [1.419, 7.282, 3.179], [4.714, 8.099, 5.995], [8.431, 2.815, 8.741], [9.655, 3.208, 3.26], [4.483, 4.121, 9.213], [10.362, 5.492, 10.457], [5.898, 7.117, 8.275], [0.236, 9.9, 4.088], [3.767, 8.684, 10.454], [1.235, 9.307, 9.44], [6.639, 5.331, 10.113], [7.226, 4.585, 2.291], [2.088, 5.064, 9.219], [8.486, 6.618, 8.907], [6.945, 0.785, 0.132], [3.799, 8.062, 2.147], [4.366, 5.632, 0.677], [8.065, 2.734, 6.033], [7.126, 9.157, 9.358], [10.41, 1.707, 6.967], [2.303, 0.627, 10.268], [1.681, 6.866, 0.602], [10.011, 5.795, 2.173], [8.625, 0.226, 5.023], [5.593, 2.778, 6.765], [3.268, 10.202, 8.164], [1.044, 9.026, 6.448], [9.84, 4.524, 6.973], [9.988, 7.048, 6.019], [5.836, 9.406, 3.872], [0.043, 2.219, 9.897], [9.778, 8.232, 10.485], [1.725, 9.582, 1.87], [8.407, 8.747, 3.47]], "Si": [[9.748, 2.083, 2.1], [5.299, 4.56, 10.581], [1.528, 9.931, 5.201], [2.796, 8.94, 9.107], [9.087, 1.922, 10.012], [3.247, 0.99, 8.951], [1.828, 6.285, 8.191], [10.293, 9.477, 9.507], [9.81, 4.836, 3.477], [6.82, 8.379, 3.078], [5.458, 1.408, 0.226], [0.63, 5.732, 1.126], [2.288, 3.175, 1.951], [9.895, 6.801, 9.633], [7.012, 5.295, 3.756], [10.504, 8.131, 7.107], [5.843, 4.444, 6.487], [4.899, 1.442, 2.927], [4.564, 7.138, 7.368], [2.912, 3.688, 9.344], [1.797, 5.734, 3.581], [8.094, 10.032, 8.45], [3.141, 1.859, 4.736], [9.185, 10.126, 3.771], [2.404, 8.545, 2.913], [7.101, 3.054, 1.74], [7.025, 6.025, 8.715], [0.081, 5.569, 6.075], [1.379, 1.876, 0.052], [8.474, 3.742, 7.319]]}}, "run_times": ["melt and quench on the learned potential PET-MAD-S 1.6 (with VASP's single points, to correct its pressure), 6 runs (101 to 104 atoms): 3,342 to 5,488 s each on 4 vCPUs (AMD EPYC, Intel Xeon).", "r²SCAN+rVV10 relaxation in VASP, 6 runs (101 to 104 atoms): 183 to 363 s each on 16 vCPUs (AMD EPYC, Intel Xeon).", "r²SCAN response to a field in VASP, 4 runs (104 atoms): 825 to 1,514 s each on 16 vCPUs (AMD EPYC, Intel Xeon).", "r²SCAN+rVV10 force constants in VASP, 4 runs (104 atoms): 542 to 686 s each on 16 vCPUs (AMD EPYC).", "r²SCAN+rVV10 elastic constants in VASP, 6 runs (101 to 104 atoms): 584 to 873 s each on 16 vCPUs (AMD EPYC).", "HSE06 levels in VASP, 4 runs (104 atoms): 104 to 141 s each on 16 vCPUs (AMD EPYC, Intel Xeon).", "r²SCAN optical spectrum in VASP, 4 runs (104 atoms): 357 to 534 s each on 16 vCPUs (AMD EPYC)."]}